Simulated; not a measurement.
{"formula": "CaHf2Ir3", "space_group": "P4/mmm", "property": "optical response and colour of a metal", "method": {"name": "r²SCAN", "program": "dft", "known_error": "In our tests on 21 metals, its reflectance near 633 nm missed the measured one by 4 percentage points in the median, but by 19 to 28 in copper, TiN and AuAl₂, and in an earlier test by 38 in VN."}, "notes": ["The spectrum is that of independent particles, without local fields or spin–orbit coupling. The free electrons' damping isn't calculated, but taken as 0.1 eV. The transitions between bands are smeared by 0.1 eV, and their lifetimes, which would smooth peaks and dips, are left out.", "A reflectance is a flat surface's at normal incidence, and the colour is that of its mirror reflection in daylight. They and ε are means over polarisations. The film is free-standing and has that mean ε, and the sunlight is AM1.5G. The sphere is far smaller than the wavelength, and a value for a range is a mean over photon energy. The dip is the lowest clear local minimum from 390 to 750 nm, and its place is only rough.", "These are the figures of the magnetic order that is given, and can change much with that order. The plasma energy and colour can be far off if the moments are false.", "The lowest plasmon is taken as the first energy at which ε₁ rises through zero with an ε₂ under 2, or under 5 if that zero is sharp. The strongest peak of energy loss can lie far higher. Over 8 eV ε₁ often grazes zero, so the plasmon can be many eV wide, and another zero could have counted. Its energy hasn't been tested against measurement."], "caution": "The crystal's structure or ground state is in some doubt; see the notes after the results.", "structure": {"cell": {"a": 3.214, "c": 10.696}, "sites": [["Ca", "1a", 0, 0, 0], ["Hf", "2g", 0, 0, 0.3376], ["Ir", "1d", 0.5, 0.5, 0.5], ["Ir", "2h", 0.5, 0.5, 0.2005]], "relaxed_in": "r²SCAN", "starting_structure": "a calculated one from the Alexandria database"}, "values": {"unscreened_plasma_energy_of_free_electrons_eV": 4.43, "least_unscreened_plasma_energy_over_polarisations_eV": 3.51, "polarisation_of_plasmon_and_onset": "along c", "lowest_plasmon_eV": 12.9, "interband_onset_eV": null, "reflectance_percent": {"450 nm": 35, "550 nm": 47, "633 nm": 57, "650 nm": 59}, "permittivity_at_633_nm": {"ε1": -5.5, "ε2": 14}, "dip_in_reflectance": {"wavelength_nm": 480, "reflectance_percent": 34}, "interband_ε2": {"0.5 eV": 51, "0.75 eV": 41, "1 eV": 33, "1.25 eV": 28, "1.5 eV": 24, "2 eV": 13, "3 eV": 9.8, "5 eV": 13}, "plasmonic_quality_−ε1/ε2_at_633_nm": 0.39, "colour_CIELAB": {"L*": 74, "a*": 6, "b*": 15, "C*": 16}, "sunlight_absorbed_by_an_opaque_piece_percent": 43, "daylight_through_a_10_nm_film_percent": 38, "width_of_hyperbolic_range_eV": 0.0, "absorption_of_a_small_sphere_in_water_um2_per_um3": {"400 to 700 nm": 19, "700 to 1350 nm": 5.4}, "mean_interband_ε2_from_800_to_2500_nm": 34}, "ground_state": {"method": "r²SCAN", "program": "dft", "energy_above_hull_meV_per_atom": 0, "magnetic_order": "ferromagnetic", "kind_of_order_is_decided_in_this_method": false}, "notes_on_the_results": {"notes": ["The free electrons' plasma energy is 4.43 eV (3.5 across c and 5.8 along c). The plasmon is given for light polarised along c, where the crystal conducts best. That polarisation's ε₁ first rises through zero at 2.29 eV, but with an ε₂ of 7.2 that is too damped to count as a plasmon. The lowest zero that is sharp, or has little loss, is the plasmon at 12.90 eV.", "Up to 8 eV, the mean ε₂ of the transitions between bands has a local peak of 14 at 3.8 eV. For light polarised along c, the ε₂ of the transitions between bands is already over 1 at 0.3 eV, the lowest energy that is looked at, so no onset is given. A clear window, in which it stays under 1 just above the plasmon, is looked for only where the plasmon lies under 5 eV.", "At 633 nm, depending on the polarisation, it reflects 58% across c and 54% along c, a contrast of 4 points.", "Between 0.5 and 5 eV, a small sphere of it in water absorbs with its most prominent peak at 2.37 eV, where its cross-section for each volume is 25 μm² per μm³ and ε is 0.87 + 6.8i for the polarisation that absorbs most. By 5 eV that cross-section has risen further, to 38. The sphere's plasmon needs ε₁ near −3.5 and a small ε₂.", "From 4.68 eV to 4.99 eV, ε₁ is negative for one polarisation and positive for another, and that is the widest of several such stretches. But to count as hyperbolic it has to be larger in size than ε₂ in both, and no such range is 0.05 eV wide. Within that stretch it comes nearest at 4.88 eV, where ε is −0.37 + 12i across c and 4.8 + 15i along c.", "The remaining notes are on the crystal's structure and ground state.", "The magnetic order is undecided, since the lowest states are too close to rank with confidence. DFT often gives a metal weak moments that the real one lacks, so this one's may not be real."]}, "run_times": {"this_property": ["r²SCAN single point with independent-particle optics (6 atoms, 968 k-points, 63 empty bands, spin-polarised): 24 min on 16 vCPUs (AMD EPYC)."]}}